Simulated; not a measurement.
{"formula": "BaEu2ZnO5", "space_group": "Pnma", "property": "Bader charges", "method": {"name": "r²SCAN, with Bader's analysis of the density", "program": "our DFT code", "known_error": "In our tests on over 100 crystals, our DFT code's and VASP's mean charges of an element differed by 0.01 e in the median, and by about 0.3 e at most, in perchlorates, where our DFT code's match a calculation with all the electrons."}, "notes": ["A Bader charge is not an oxidation state: in a salt it's usually smaller, and in an alloy it also counts how the atoms share the space.", "Our own script averages the atoms' charges, and gives any maximum of the density on a bond between two like atoms of a non-metal or metalloid to those atoms.", "The remaining notes are on the crystal's structure and ground state.", "r²SCAN puts Eu's filled 4f levels too high, which narrows the gap of a compound of divalent Eu or closes it, and its volume can be 5% too small. It also binds trivalent Eu too weakly, by about 0.6 eV for each Eu atom beyond its usual error, in our test against measurement.", "Beside the open 4f shell of trivalent Ce, Eu or Yb, the gap in r²SCAN usually opens at the 4f levels, and was 4 to 8 times too narrow in our tests on five oxides.", "r²SCAN can choose the wrong magnetic order, or give one to a crystal that really has none."], "caution": "The crystal's structure or ground state is in some doubt; see the notes after the results.", "values": {"mean_charges_e": {"Ba": 1.55, "Eu": 2.02, "Zn": 1.24, "O": -1.37}, "mean_basin_volumes_Å3": {"Ba": 23.4, "Eu": 14.6, "Zn": 9.6, "O": 13.6}}, "structure": {"cell": {"a": 12.522, "b": 5.778, "c": 7.2}, "sites": [["Ba", "4c", 0.0998, 0.25, 0.073], ["Eu", "4c", 0.2092, 0.25, 0.6166], ["Eu", "4c", 0.4263, 0.25, 0.895], ["Zn", "4c", 0.3506, 0.25, 0.3052], ["O", "4c", 0.4017, 0.25, 0.5651], ["O", "8d", 0.0655, 0.5052, 0.6688], ["O", "8d", 0.2253, 0.004, 0.353]], "relaxed_in": "r²SCAN", "starting_structure": "a measured one from the Crystallography Open Database"}, "ground_state": {"method": "r²SCAN", "program": "our DFT code", "energy_above_hull_meV_per_atom": 1, "magnetic_order": "ferromagnetic"}, "notes_on_the_results": {"notes": ["The remaining notes are on the crystal's structure and ground state.", "Its Eu has a moment of about 6 μB, which marks it as trivalent, or nearly so. The real trivalent ion has no moment in its ground state, since its orbital moment, which is left out here, cancels its spin. r²SCAN also puts its one empty majority-spin 4f level at or just above the Fermi level, which closes any real gap or makes it far too narrow."]}, "run_times": {"this_property": ["Our DFT code, r²SCAN single point with Bader charges (36 atoms, 96 k-points, spin-polarised): 3.7 min on 16 vCPUs (AMD EPYC)."]}}